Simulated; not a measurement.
{"formula": "ZnPtRh2O6", "space_group": "Cmmm", "property": "a calculation that gave no result", "of": {"calculation": "a search for hops corrected by DFT", "settings": {"ion": "Zn", "by": "interstitial", "directions": 1}}, "method": {"name": "a search for hops corrected by DFT, for the crystal as relaxed in r²SCAN", "program": "UPET 0.3.1, and the DFT code"}, "notes": ["The remaining notes are on the crystal's structure and ground state.", "Without a U, r²SCAN can turn an insulating oxide or halide with moments into a metal.", "The magnetic orders were compared without spin–orbit coupling, which is strong on Rh, and can change which is lowest.", "r²SCAN can give a metal moments that are too large, or that the real one lacks, and can choose the wrong order."], "caution": "The crystal's structure or ground state is in some doubt; see the notes after the results.", "structure": {"cell": {"a": 7.153, "b": 9.978, "c": 3.093}, "sites": [["Zn", "2a", 0, 0, 0], ["Pt", "2b", 0.5, 0, 0], ["Rh", "4f", 0.25, 0.25, 0.5], ["O", "4j", 0, 0.1482, 0.5], ["O", "8p", 0.1954, 0.3668, 0]], "relaxed_in": "r²SCAN", "starting_structure": "a calculated one, made by putting other elements into a structure from the Materials Project or the Crystallography Open Database and relaxing it with the learned potential PET-OMat"}, "ground_state": {"method": "r²SCAN", "program": "dft", "energy_above_hull_meV_per_atom": 47, "magnetic_order": "ferromagnetic", "kind_of_order_is_decided_in_this_method": false}, "notes_on_the_results": {"notes": ["No barrier is given for interstitial Zn, since DFT didn't settle the saddle in 10 steps from the learned potential's structure. The search ran in the learned potential PET-OMat, in a supercell of 80 atoms that repeats every 9.5 Å, with the crystal's lattice held. The interstitial is neutral, since the crystal is a metal. In PET-OMat the perfect supercell is slightly unstable: relaxed from small random shifts, its atoms end up to 0.25 Å from their sites, and its energy falls by 2.7 meV per atom, or 0.22 eV in all. The hops are those of the distorted supercell, with one of each kind standing for the rest. As the potential relaxes it in this supercell, without DFT, the interstitial can rest in several forms. The lowest turned up only along one of the paths, and is a pair of Zn atoms 2.25 Å apart that share one Zn site. Form A, which is 0.10 eV higher, is a pair of Zn atoms 2.30 Å apart that share one Zn site. Form B, which is 0.15 eV higher, is at (0.19, 0.00, 0.50), with 6 O at 1.96 to 2.26 Å, 2 Rh at 2.64 Å, 2 Pt at 2.78 Å and 2 Zn at 2.53 Å. Form C, which is 0.21 eV higher, is a pair of Zn atoms 2.34 Å apart that share one Zn site. In r²SCAN, the form that turned up along a path is the lowest, and form A is as low, form C is 0.58 eV higher and form B is 0.59 eV higher. Energies are counted from the interstitial's lowest form, and the potential's values, in the same supercell, are in brackets. Those values, all of the potential's other figures below and the lengths of the hops come from structures that the potential relaxed and DFT didn't. The interstitial's hop calculated in r²SCAN is one from form C to form B, in which 2 atoms move together, by 1.15 and 0.89 Å, with its saddle at 1.29 eV (0.21). DFT's steps broke off before they had settled the saddle at 1.29 eV, so that energy is only the last step's, and is no result. The potential's own energies, on structures that it relaxed and DFT didn't, give 0.21 eV in this supercell. Taken as they stand, DFT's give a path along c at 1.29 eV. That figure comes from a run that broke down, so it is no result. DFT starts each form from the potential's structure, and can relax it into another, so two forms with one energy in DFT may have become the same. In the supercell the potential has 0.21 eV for the saddle that limits its own easiest path, and on the same structures, with no atom moved, a second potential, MACE-MPA-0, has 0.27 eV.", "The remaining notes are on the crystal's structure and ground state.", "The magnetic order is undecided, since the lowest states are too close to rank with confidence."]}, "run_times": {"this_calculation": ["The learned potential PET-OMat, relaxations and nudged elastic bands for an interstitial's hops, then single points of the smaller cell in MACE-MPA-0 (81 atoms, at least 24 paths, minima and saddles relaxed again with 321 atoms): 1.8 h on 16 vCPUs (AMD EPYC).", "The learned potential PET-OMat, finite-difference Hessian to precondition DFT's steps, 5 runs (81 atoms): 63 to 84 s each on 4 vCPUs (AMD EPYC), summing to 6.0 min.", "r²SCAN single point, 30 runs (81 atoms, 72 k-points, spin-polarised): 1.9 to 7.9 min each on 16 vCPUs, summing to 2.4 h.", "Together these used 67 vCPU-hours."]}}